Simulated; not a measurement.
{"formula": "La2MgPd3P4", "space_group": "P-4m2", "property": "electric field gradients and quadrupole couplings", "method": {"name": "r²SCAN", "program": "dft", "known_error": "In our tests on 74 crystals, 83 quadrupole couplings of various elements lay typically 10% from the measured ones, and within 25% four times in five, though small ones can be far off."}, "notes": ["The gradients are for atoms at rest. Vzz is the tensor's principal value of largest size. A coupling is the size of eQVzz/h, for the isotope's tabulated quadrupole moment Q (Stone, IAEA, INDC(NDS)-0833, 2021). A site's number counts its element's sites in the structure's order."], "caution": "Some of these results are doubtful; see the notes after them.", "structure": {"cell": {"a": 4.328, "c": 9.955}, "sites": [["La", "2g", 0, 0.5, 0.2667], ["Mg", "1a", 0, 0, 0], ["Pd", "1b", 0.5, 0.5, 0], ["Pd", "2g", 0, 0.5, 0.6079], ["P", "1c", 0.5, 0.5, 0.5], ["P", "1d", 0, 0, 0.5], ["P", "2g", 0, 0.5, 0.8563]], "relaxed_in": "r²SCAN", "starting_structure": "a calculated one from the Alexandria database"}, "values": {"sites": {"La": {"Vzz_1e21_V_per_m2": -1.31, "asymmetry": 0.14, "Vzz_axis": "at right angles to c", "isotope": "139La", "quadrupole_coupling_size_MHz": 6.55, "highest_NQR_line_MHz": 1.4}, "Mg": {"Vzz_1e21_V_per_m2": 0.06, "asymmetry": 0.0, "isotope": "25Mg", "quadrupole_coupling_size_MHz": 0.276, "highest_NQR_line_MHz": 0.083}, "Pd1": {"Vzz_1e21_V_per_m2": null}, "Pd2": {"Vzz_1e21_V_per_m2": null}, "P1": {"Vzz_1e21_V_per_m2": -4.71, "asymmetry": 0.0}, "P2": {"Vzz_1e21_V_per_m2": -5.81, "asymmetry": 0.0}, "P3": {"Vzz_1e21_V_per_m2": -2.57, "asymmetry": 0.76}}}, "ground_state": {"method": "r²SCAN", "program": "dft", "energy_above_hull_meV_per_atom": 79, "magnetic_order": "none"}, "notes_on_the_results": {"notes": ["In 10²¹ V/m², Vzz comes out as −0.05 (asymmetry 0.00) at Pd1 and −1.15 (asymmetry 0.52) at Pd2. That isn't given as a value, since it's what is left of large parts that cancel, on which our codes have disagreed.", "Among the atoms of La, Vzz lies along 2 different directions.", "At Mg, P1, P2 and P3, a coarser mesh of k-points may change the gradient by up to a quarter, or by 0.04 × 10²¹ V/m² where it is small."]}, "run_times": {"this_property": ["r²SCAN single point with electric field gradients (10 atoms, 2,250 k-points): 26 s on 16 vCPUs (AMD EPYC).", "r²SCAN single point with electric field gradients (10 atoms, 968 k-points): 33 s on 4 vCPUs (AMD EPYC).", "Together these used 9.1 vCPU-minutes."]}}